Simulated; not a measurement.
{"formula": "Y3NiSi3", "space_group": "Imm2", "property": "relaxed structure and formation energy", "method": {"name": "r²SCAN", "program": "dft", "known_error": "On alloys and other crystals with few anions or none in our tests, it missed measured formation enthalpies by 0.05 eV per atom and volumes by 1.5% on average. Its competing phases and elements may have used any of our builds. Put on one zero, their energies agreed within 0.13 meV per atom in nine of ten, but about one magnetic run in fifty ended in another state."}, "notes": ["A learned potential took the relaxation's first steps, and DFT finished it. No distortion of lower symmetry was looked for, except any that an order of spins or orbitals brings, so the crystal may be unstable against one.", "The hull is built from a list of measured and predicted phases of these elements, in the same method. Most of those were relaxed by a learned potential and then loosely by DFT, which in a few left the potential's cell as it was.", "In our tests the cohesive energies of 22 transition metals missed by 0.4 eV per atom on average, and a compound carries its elements' errors in proportion.", "The states at the Fermi level are averaged over about 0.1 eV.", "A label such as Y1 counts that element's sites, in the structure's order.", "The formation energy is relative to hcp Y (ferromagnetic in r²SCAN, unlike the real metal; the moments lower that metal by about 40 meV per Y atom), ferromagnetic fcc Ni and diamond Si.", "The relaxed crystal is itself among the listed phases, one from the Materials Project."], "caution": "Some of these results are doubtful; see the notes after them.", "structure": {"cell": {"a": 3.928, "b": 4.15, "c": 17.479}, "sites": [["Y", "2a", 0, 0, 0], ["Y", "2a", 0, 0, 0.3665], ["Y", "2b", 0, 0.5, 0.6793], ["Ni", "2b", 0, 0.5, 0.1147], ["Si", "2a", 0, 0, 0.5452], ["Si", "2a", 0, 0, 0.8248], ["Si", "2b", 0, 0.5, 0.2405]], "relaxed_in": "r²SCAN", "before_relaxation": {"source": "a calculated one from the Materials Project", "space_group": "Imm2", "cell": {"a": 3.908, "b": 4.144, "c": 17.43}, "sites": [["Y", "2a", 0, 0, 0], ["Y", "2a", 0, 0, 0.3663], ["Y", "2b", 0, 0.5, 0.6811], ["Ni", "2b", 0, 0.5, 0.1148], ["Si", "2a", 0, 0, 0.5436], ["Si", "2a", 0, 0, 0.8261], ["Si", "2b", 0, 0.5, 0.2414]]}}, "values": {"formation_energy_eV_per_atom": -0.845, "energy_above_hull_meV_per_atom": 52, "cohesive_energy_eV_per_atom": 5.28, "band_gap_eV": 0.0, "states_at_fermi_level_per_eV_per_atom": 0.53, "unenhanced_sommerfeld_coefficient_mJ_per_K2_per_mol_of_atoms": 1.25, "density_g_per_cm3": 4.77, "volume_Å3_per_atom": 20.35, "magnetic_order": "ferromagnetic", "kind_of_order_is_decided_in_this_method": false, "net_moment_μB_per_formula_unit": 0.79, "dimensions_of_bonding": 3, "is_polar": true, "nearest_neighbours_Å": {"Ni–Si": 2.2, "Si–Si": 2.46, "Y–Ni": 2.89, "Y–Si": 2.95}, "neighbours": {"Y1": "2 Ni at 2.89 Å, 5 Si (4 at 2.96 and 1 at 3.06 Å) and 6 Y (4 at 3.69 and 2 at 3.70 Å)", "Y2": "7 Si (4 at 2.95, 2 at 3.03 and 1 at 3.12 Å) and 4 Y at 3.69 Å", "Y3": "8 Si (4 at 3.05, 2 at 3.13 and 2 at 3.28 Å), 4 Ni at 3.07 Å and 2 Y at 3.70 Å", "Ni": "3 Si (1 at 2.20 and 2 at 2.31 Å) and 6 Y (2 at 2.89 and 4 at 3.07 Å)", "Si1": "2 Ni at 2.31 Å (116° apart) and 7 Y (4 at 2.96, 1 at 3.12 and 2 at 3.13 Å)", "Si2": "2 Si at 2.46 Å (106° apart) and 7 Y (4 at 2.95, 1 at 3.06 and 2 at 3.28 Å)", "Si3": "1 Ni at 2.20 Å, 2 Si at 2.46 Å and 6 Y (2 at 3.03 and 4 at 3.05 Å)"}, "shortest_distances_of_other_pairs_Å": {"Ni–Ni": 3.93}, "lowest_mixture_of_other_formulas": [{"formula": "YSi", "space_group": "Cmcm", "share_of_atoms": 0.571, "formation_energy_eV_per_atom": -0.9, "structure_is_from": "the Materials Project"}, {"formula": "YNiSi", "space_group": "I4_1md", "share_of_atoms": 0.429, "formation_energy_eV_per_atom": -0.839, "structure_is_by_analogy": true}], "energy_above_that_mixture_meV_per_atom": 29}, "notes_on_the_results": {"notes": ["The crystal lies 52 meV per atom above another structure of this formula, one from our own calculations in space group C2/m. That structure has a formation energy of −0.897 eV per atom and 20.3 Å³ per atom, and is listed with 14 atoms in its primitive cell. On its own mesh of k-points, that structure's gap is zero in r²SCAN.", "The magnetic order is undecided, since the lowest states are too close to rank with confidence. DFT often gives a metal weak moments that the real one lacks, so this one's may not be real."]}, "run_times": {"relaxation_and_ground_state": ["r²SCAN single point, 14 runs: from 11 s (7 atoms, 243 k-points, light settings) to 3.2 min (14 atoms, 128 k-points, spin-polarised, light settings) on 4 vCPUs, summing to 12 min.", "r²SCAN relaxation, 2 runs (7 atoms, 320 k-points): 19 s (5 steps) and 44 s (spin-polarised, 6 steps) on 4 vCPUs.", "r²SCAN single point with band energies (7 atoms, 640 k-points, bands at 282 k-points, spin-polarised): 4 s on one H100 GPU.", "Together these used 53 vCPU-minutes and 4 s of an H100."]}}